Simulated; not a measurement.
{"formula": "HfFeCo4", "space_group": "F-43m", "property": "magnetic moments under pressure", "method": {"name": "r²SCAN, from cells of slightly less and more volume with the shape and atoms relaxed, at 0 K", "program": "dft", "known_error": "In our tests of r²SCAN on three strongly magnetic metals, the net moment's fall with pressure was within 12% of the measured one in two of them, but three times too small in YFe₂, and in 29 crystals whose d ln m/d ln V was 1 or more, another meta-GGA found no magnetic order in half, and typically differed by a factor of two in the rest."}, "notes": ["The values leave out spin–orbit coupling.", "The remaining notes are on the crystal's structure and ground state.", "r²SCAN puts the magnetic metals Cr, Fe and Co too low in energy beside many of their compounds, so one that has been made can seem unstable, most of all where that element is among its competing phases.", "r²SCAN can give a metal moments that are too large, or that the real one lacks, and can choose the wrong order."], "structure": {"cell": {"a": 6.709}, "sites": [["Hf", "4a", 0, 0, 0], ["Fe", "4c", 0.25, 0.25, 0.25], ["Co", "16e", 0.6248, 0.6248, 0.6248]], "relaxed_in": "r²SCAN", "starting_structure": "a calculated one from the Alexandria database"}, "values": {"log_moment_slope_with_log_volume": 0.78, "hydrostatic_bulk_modulus_GPa": 187}, "ground_state": {"method": "r²SCAN", "program": "dft", "energy_above_hull_meV_per_atom": 63, "magnetic_order": "ferromagnetic"}, "notes_on_the_results": {"notes": ["With 2% less and more volume (steps of 0.02 in ln V), and the shape and atoms relaxed, in the same magnetic order, the pressure changes by +3.93 and −3.56 GPa, which is a bulk modulus of 187 GPa.", "The integral of the spin density's size, which is 1.88 μB per atom, changes by −1.52% when squeezed and by +1.58% when stretched, so d ln m/d ln V is 0.78. The net moment changes by −0.103 and +0.115 μB per formula unit."]}, "run_times": {"this_property": ["r²SCAN relaxation in a fixed cell, 3 runs (6 atoms, 11×11×11 k-mesh, spin-polarised): from 7 s (1 step) to 10 s (3 steps) on 16 vCPUs (AMD EPYC), summing to 25 s."]}}